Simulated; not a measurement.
{"formula": "Gd2Fe2I", "space_group": "P6_3/mmc", "property": "electric field gradients and quadrupole couplings", "method": {"name": "r²SCAN", "program": "dft", "known_error": "In our tests on 74 crystals, none a known magnet or with a U, 83 quadrupole couplings lay typically 10% from the measured ones, but small ones can be far off, and in four salts with nearly degenerate d orbitals Fe's Mössbauer splittings were mostly 1.6 to 3 times too large."}, "notes": ["The gradients are for atoms at rest. Vzz is the tensor's principal value of largest size. A coupling is the size of eQVzz/h, for the isotope's tabulated quadrupole moment Q (Stone, IAEA, INDC(NDS)-0833, 2021).", "Spin–orbit coupling is left out, which can move the gradients at and beside Gd and I. In our tests it moved some heavy elements' by next to nothing, and Bi's in Bi₂Se₃ by over half.", "The gradient at Gd is less sure than the known error says: in our tests on three metals, Gd's was 0.4 to 1.6 times the measured one.", "The gradients are those of the magnetic state, whose order, uneven filling of the orbitals or slight distortion can give a site a gradient or an asymmetry that the structure's symmetry forbids. Where it makes a site's atoms differ, the largest is given. An NQR line leaves out the hyperfine field of that order, which would split it.", "The remaining notes are on the crystal's structure and ground state.", "r²SCAN can give a metal moments that are too large, or that the real one lacks, and can choose the wrong order.", "r²SCAN puts the magnetic metals Cr, Fe and Co too low in energy beside many of their compounds, so this crystal's energy above the hull may be too high."], "caution": "Some of these results are doubtful; see the notes after them.", "structure": {"cell": {"a": 4.081, "c": 17.17}, "sites": [["Gd", "4e", 0, 0, 0.1057], ["Fe", "4f", "1/3", "2/3", 0.5049], ["I", "2c", "1/3", "2/3", 0.25]], "relaxed_in": "r²SCAN", "starting_structure": "a calculated one from the Materials Project"}, "values": {"sites": {"Gd": {"Vzz_1e21_V_per_m2": 2.36, "asymmetry": 0.0, "isotope": "155Gd", "quadrupole_coupling_size_MHz": 72.5, "highest_NQR_line_MHz": 36.2}, "Fe": {"Vzz_1e21_V_per_m2": 5.17, "asymmetry": 0.0}, "I": {"Vzz_1e21_V_per_m2": 11.9, "asymmetry": 0.0, "Vzz_axis": "along c", "isotope": "127I", "quadrupole_coupling_size_MHz": 197, "highest_NQR_line_MHz": 59.2}}}, "ground_state": {"method": "r²SCAN", "program": "dft", "energy_above_hull_meV_per_atom": 13, "magnetic_order": "ferrimagnetic", "kind_of_order_is_decided_in_this_method": false}, "notes_on_the_results": {"notes": ["By Löwdin's projections, I's p orbital along the axis of Vzz holds 1.71 electrons, and the two across it 1.80 each on average. These counts move charge from anions to cations, so they compare only between sites with like neighbours, and to about 0.03 electron. In our tests an imbalance of under 0.2 electron followed the gradient poorly.", "At Gd and Fe, a coarser mesh of k-points may change the gradient by up to a quarter, or by 0.04 × 10²¹ V/m² where it is small.", "The remaining notes are on the crystal's structure and ground state.", "The magnetic order is undecided, since the lowest states are too close to rank with confidence."]}, "run_times": {"this_property": ["r²SCAN single point with electric field gradients, 2 runs (10 atoms, spin-polarised): 91 s (1,024 k-points) and 2.5 min (2,000 k-points) on 16 vCPUs (AMD EPYC).", "r²SCAN single point (10 atoms, 432 k-points, spin-polarised): 2.9 min on 4 vCPUs (AMD EPYC).", "Together these used 76 vCPU-minutes."]}}